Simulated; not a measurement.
{"formula": "AgCuCdCl4", "space_group": "Imma", "property": "band gap", "method": {"name": "HSE06, without phonons or spin–orbit coupling, but for the values that name the coupling", "program": "dft", "known_error": "In our tests on 80 compounds of Cu or Ag, HSE06 missed the measured gap by 0.35 eV on average, and was usually too narrow."}, "notes": ["The remaining notes are on the crystal's structure and ground state.", "r²SCAN binds monovalent Cu in halides too weakly against divalent Cu and the metal, by 0.3 to 0.5 eV for each Cu atom in our tests against measurement. So it makes the real CuCl, CuBr and CuI unstable, and halides with less Cu too stable."], "structure": {"cell": {"a": 7.303, "b": 7.856, "c": 11.127}, "sites": [["Ag", "4e", 0, 0.25, 0.6657], ["Cu", "4c", 0.25, 0.25, 0.25], ["Cd", "4a", 0, 0, 0], ["Cl", "8h", 0, 0.0392, 0.2356], ["Cl", "8i", 0.2432, 0.25, 0.0019]], "relaxed_in": "r²SCAN", "starting_structure": "a calculated one from the Alexandria database"}, "values": {"band_gap_eV": 2.11, "gap_type": "direct", "valence_top_at": "Γ", "conduction_bottom_at": "Γ", "least_direct_gap_eV": 2.11, "band_gap_with_spin_orbit_eV": 2.1}, "ground_state": {"method": "r²SCAN", "program": "dft", "energy_above_hull_meV_per_atom": 58, "band_gap_eV": 0.72, "magnetic_order": "none"}, "notes_on_the_results": {"notes": ["The gap with spin–orbit coupling is HSE06's, less the 0.01 eV that the coupling takes from the gap in r²SCAN on this structure."]}, "run_times": {"this_property": ["HSE06 single point with band energies (14 atoms, 48 k-points, bands at 3 k-points): 18 s on 16 vCPUs (AMD EPYC).", "r²SCAN+SOC single point with band energies (14 atoms, 48 k-points, with a search for the band edges over many further k-points): 19 s on 16 vCPUs (Intel Xeon).", "Together these used 9.9 vCPU-minutes.", "Of these, the runs added for a study of the band edges with spin–orbit coupling (methods run: r²SCAN+SOC) used 5.1 vCPU-minutes.", "A calculation may also rest on runs that weren't added for it."]}}